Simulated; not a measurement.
{"material": "amorphous Hf₀.₅Ti₀.₅O₁.₂₂N₀.₅₂ on Si", "family": "amorphous insulators on silicon, germanium and other cubic channels", "design": {"channel": "Si", "host": "Hf", "guest": "Ti", "share": 0.5, "nitrogen": 0.3}, "what": "one cell of amorphous Hf₀.₅Ti₀.₅O₁.₂₂N₀.₅₂", "formula": "Hf19Ti19N20O46", "method": "Quenched from the melt with the learned potential PET-MAD, which also gave the vibrations, and relaxed with its cell in r²SCAN (our DFT code). The gap with vibrations is from one snapshot, so its difference from the gap at rest is noisy. A gap is at Γ. It passes over one filled level for every 20 anions, and up to as many empty ones that are spread over fewer than ten atoms. The optical permittivity is from r²SCAN in VASP.", "check_against_measurements": {"summary": "This method failed its check, against internal photoemission from one group on 12 channels and photoemission from seven groups on silicon. Between channels, a change in the insulator's conduction edge over the channel's valence edge was 0.68 eV off (root mean square), where 0.5 was allowed and predicting no change gives 0.70. A change of insulator was 0.69 eV off for electrons, against 0.64, and 0.87 for holes, against 0.92. Without silica, both were about twice as far off as predicting no change. Against internal photoemission, the conduction edges of insulators other than silica lay 0.5 eV too low on silicon, on average, and 0.5 eV too high on germanium. Barriers for holes were 0.7 eV too high on average, and Al₂O₃'s and HfO₂'s on silicon 0.9 to 2.3 eV too high. Nine of the alloy channels weren't compared, SiGe among them. The channel's gap, which the barrier for electrons subtracts, is unchecked, as are the density, the permittivity and the bonds.", "properties": {}}, "caveats": ["By our own rule, a cell is partly crystallised if its cations' strongest Bragg peak is over half a perfect crystal's. Glassy ones have 0.15 to 0.4 of it, and some lie between.", "The hybrid's gaps of these glasses can miss those of real films by about 2 eV either way. Silica's is 9.9 eV against a measured 8.9 (Afanas'ev and Stesmans, 2000)."], "quench_ps": 13.8, "partly_crystallised": false, "density_g_cm3": 6.916, "optical_permittivity_zz": 5.925, "gap_ev": {"r2scan": 2.475, "hse06": 3.385, "dielectric_dependent_pbe0": 3.485, "dielectric_dependent_pbe0_with_vibrations": 3.524}, "cations": {"Hf": {"anions_around": 6.684, "median_bond_angstrom": 2.165}, "Ti": {"anions_around": 5.421, "median_bond_angstrom": 1.961}}, "largest_force_left_ev_angstrom": 0.03, "structure_from_learned_potential": {"lattice_angstrom": [[10.836, 0.0, 0.0], [0.0, 10.836, 0.0], [0.0, 0.0, 10.836]], "sites_fractional": [["Hf", 0.7279, 0.4605, 0.3945], ["O", 0.2674, 0.5335, 0.7963], ["O", 0.1717, 0.0567, 0.2108], ["Hf", 0.0224, 0.3148, 0.4069], ["Ti", 0.2237, 0.3905, 0.6912], ["N", 0.9378, 0.2765, 0.2431], ["N", 0.6049, 0.8689, 0.0151], ["Ti", 0.2077, 0.9366, 0.8496], ["N", 0.8082, 0.3918, 0.7454], ["O", 0.5086, 0.4418, 0.6615], ["O", 0.1769, 0.2785, 0.3085], ["O", 0.2769, 0.2378, 0.096], ["O", 0.6874, 0.1194, 0.2013], ["N", 0.6969, 0.3677, 0.2315], ["Ti", 0.9237, 0.9966, 0.4836], ["Hf", 0.0863, 0.2242, 0.1347], ["Ti", 0.302, 0.1545, 0.2821], ["O", 0.4156, 0.2919, 0.3271], ["Hf", 0.1736, 0.579, 0.4389], ["Ti", 0.5758, 0.2224, 0.2983], ["O", 0.9444, 0.0885, 0.0914], ["Hf", 0.6469, 0.0307, 0.5835], ["Ti", 0.5459, 0.7109, 0.9931], ["O", 0.4741, 0.0626, 0.6765], ["N", 0.3014, 0.0422, 0.4228], ["O", 0.6545, 0.2066, 0.6804], ["O", 0.4223, 0.4673, 0.023], ["Ti", 0.3876, 0.292, 0.9921], ["N", 0.7982, 0.3455, 0.9999], ["O", 0.5882, 0.3543, 0.8668], ["O", 0.5669, 0.6791, 0.669], ["O", 0.9198, 0.6485, 0.0767], ["Hf", 0.4472, 0.6785, 0.2703], ["Hf", 0.6619, 0.7365, 0.5063], ["N", 0.8899, 0.8873, 0.8932], ["Ti", 0.461, 0.959, 0.3593], ["N", 0.3145, 0.2633, 0.6038], ["N", 0.7234, 0.0936, 0.9514], ["Ti", 0.806, 0.2375, 0.1492], ["Hf", 0.9447, 0.5123, 0.6417], ["O", 0.0649, 0.3763, 0.7485], ["Hf", 0.6654, 0.5152, 0.75], ["Hf", 0.6271, 0.4335, 0.055], ["Ti", 0.3171, 0.5902, 0.9522], ["Ti", 0.716, 0.7428, 0.2259], ["O", 0.3665, 0.9173, 0.8919], ["Hf", 0.9998, 0.7323, 0.9133], ["N", 0.4525, 0.0677, 0.2227], ["N", 0.1187, 0.9205, 0.0008], ["Ti", 0.9724, 0.9265, 0.1617], ["Ti", 0.054, 0.5927, 0.1485], ["Hf", 0.1608, 0.9147, 0.3566], ["Ti", 0.8263, 0.2513, 0.6256], ["N", 0.0804, 0.933, 0.5408], ["O", 0.127, 0.0747, 0.781], ["O", 0.1061, 0.4295, 0.5365], ["O", 0.4616, 0.1479, 0.9152], ["N", 0.8755, 0.1633, 0.764], ["N", 0.4342, 0.6843, 0.86], ["O", 0.2199, 0.7582, 0.4478], ["O", 0.0369, 0.168, 0.5222], ["O", 0.0533, 0.5255, 0.3125], ["N", 0.1675, 0.6624, 0.0187], ["O", 0.7979, 0.1207, 0.5082], ["N", 0.8662, 0.3846, 0.4982], ["O", 0.342, 0.8406, 0.2671], ["O", 0.3916, 0.7035, 0.0904], ["Ti", 0.4049, 0.602, 0.6992], ["N", 0.972, 0.9758, 0.3279], ["O", 0.6438, 0.9142, 0.7459], ["Ti", 0.2222, 0.8139, 0.1006], ["O", 0.0661, 0.437, 0.0705], ["O", 0.3193, 0.3155, 0.8348], ["O", 0.5268, 0.8789, 0.5355], ["O", 0.8206, 0.8596, 0.1708], ["O", 0.7682, 0.5941, 0.5976], ["O", 0.2773, 0.9417, 0.6715], ["O", 0.5349, 0.2687, 0.0964], ["O", 0.058, 0.6567, 0.58], ["O", 0.602, 0.6179, 0.1522], ["O", 0.7788, 0.8854, 0.5238], ["O", 0.604, 0.3298, 0.4525], ["Hf", 0.9647, 0.4095, 0.9099], ["Hf", 0.2034, 0.0973, 0.5921], ["O", 0.7744, 0.6486, 0.3544], ["N", 0.0979, 0.7896, 0.2139], ["O", 0.5552, 0.5678, 0.4234], ["N", 0.9473, 0.5828, 0.8209], ["Hf", 0.4356, 0.4169, 0.466], ["O", 0.3071, 0.5128, 0.5713], ["Hf", 0.9719, 0.0717, 0.8951], ["Hf", 0.4523, 0.8723, 0.7243], ["Ti", 0.161, 0.7987, 0.6124], ["Hf", 0.5603, 0.067, 0.0584], ["N", 0.5869, 0.806, 0.32], ["O", 0.3387, 0.7387, 0.6391], ["O", 0.5694, 0.0871, 0.4222], ["O", 0.3344, 0.5439, 0.3385], ["Hf", 0.4669, 0.2374, 0.7355], ["O", 0.1309, 0.7912, 0.7855], ["O", 0.0469, 0.2386, 0.9532], ["Ti", 0.7373, 0.244, 0.8592], ["Ti", 0.7264, 0.9267, 0.8949], ["O", 0.6575, 0.5863, 0.9246]]}, "structure_after_r2scan": {"lattice_angstrom": [[10.969, 0.178, 0.128], [0.178, 10.687, 0.248], [0.128, 0.248, 10.901]], "sites_fractional": [["Hf", 0.7152, 0.4533, 0.3908], ["O", 0.2713, 0.5348, 0.7996], ["O", 0.1806, 0.0585, 0.2092], ["Hf", 0.0211, 0.3364, 0.4027], ["Ti", 0.2284, 0.3966, 0.6926], ["N", 0.937, 0.2747, 0.2502], ["N", 0.6137, 0.8579, 0.0228], ["Ti", 0.2052, 0.938, 0.8479], ["N", 0.8119, 0.3991, 0.7428], ["O", 0.5059, 0.4383, 0.6585], ["O", 0.172, 0.2777, 0.3098], ["O", 0.2765, 0.2475, 0.0972], ["O", 0.6904, 0.1156, 0.1999], ["N", 0.6896, 0.3625, 0.2318], ["Ti", 0.9171, 0.9695, 0.4867], ["Hf", 0.0859, 0.2205, 0.1383], ["Ti", 0.305, 0.1622, 0.2813], ["O", 0.4135, 0.2954, 0.3243], ["Hf", 0.1663, 0.5946, 0.4324], ["Ti", 0.5728, 0.2205, 0.2963], ["O", 0.9399, 0.0851, 0.1008], ["Hf", 0.6479, 0.0306, 0.5843], ["Ti", 0.5424, 0.7083, 0.9931], ["O", 0.4795, 0.0672, 0.6748], ["N", 0.3016, 0.0484, 0.423], ["O", 0.6684, 0.199, 0.6873], ["O", 0.4215, 0.4654, 0.0173], ["Ti", 0.3915, 0.2896, 0.9916], ["N", 0.7943, 0.3338, 0.0019], ["O", 0.5923, 0.3592, 0.8628], ["O", 0.5612, 0.6746, 0.6619], ["O", 0.9228, 0.6589, 0.0765], ["Hf", 0.443, 0.678, 0.2698], ["Hf", 0.6539, 0.7322, 0.4982], ["N", 0.8916, 0.883, 0.876], ["Ti", 0.4621, 0.958, 0.3631], ["N", 0.3183, 0.2717, 0.5995], ["N", 0.7316, 0.0794, 0.9433], ["Ti", 0.8096, 0.2364, 0.158], ["Hf", 0.9388, 0.5278, 0.639], ["O", 0.0762, 0.3687, 0.7428], ["Hf", 0.66, 0.5145, 0.7494], ["Hf", 0.6283, 0.4285, 0.052], ["Ti", 0.3195, 0.5925, 0.9498], ["Ti", 0.7067, 0.7447, 0.2157], ["O", 0.3623, 0.9196, 0.8886], ["Hf", 0.0013, 0.7237, 0.908], ["N", 0.4573, 0.0717, 0.2255], ["N", 0.1103, 0.9177, 0.0019], ["Ti", 0.97, 0.9173, 0.1733], ["Ti", 0.0506, 0.5753, 0.1392], ["Hf", 0.1678, 0.9242, 0.3565], ["Ti", 0.8525, 0.2502, 0.6245], ["N", 0.0815, 0.9463, 0.5427], ["O", 0.1174, 0.0738, 0.779], ["O", 0.098, 0.4495, 0.5331], ["O", 0.4763, 0.1463, 0.9189], ["N", 0.8954, 0.1927, 0.7867], ["N", 0.4366, 0.6857, 0.8555], ["O", 0.2264, 0.7667, 0.4549], ["O", 0.0337, 0.2021, 0.5439], ["O", 0.0532, 0.5247, 0.3096], ["N", 0.1668, 0.6558, 0.0227], ["O", 0.8152, 0.1052, 0.5323], ["N", 0.8575, 0.388, 0.4989], ["O", 0.345, 0.8438, 0.2722], ["O", 0.3867, 0.7038, 0.0895], ["Ti", 0.4028, 0.6026, 0.6955], ["N", 0.9746, 0.9738, 0.3314], ["O", 0.6418, 0.9055, 0.745], ["Ti", 0.2148, 0.8081, 0.101], ["O", 0.0489, 0.4276, 0.0629], ["O", 0.3274, 0.3117, 0.8327], ["O", 0.5265, 0.8816, 0.5343], ["O", 0.818, 0.8616, 0.1808], ["O", 0.7686, 0.6059, 0.5989], ["O", 0.2771, 0.9515, 0.6722], ["O", 0.5366, 0.2662, 0.0945], ["O", 0.0501, 0.6775, 0.5759], ["O", 0.5956, 0.6141, 0.1501], ["O", 0.7731, 0.8736, 0.5169], ["O", 0.5941, 0.3237, 0.4522], ["Hf", 0.96, 0.3835, 0.8928], ["Hf", 0.1949, 0.1095, 0.5943], ["O", 0.7633, 0.6402, 0.3448], ["N", 0.1047, 0.7877, 0.2261], ["O", 0.5463, 0.5675, 0.422], ["N", 0.9572, 0.5746, 0.8194], ["Hf", 0.4245, 0.4122, 0.468], ["O", 0.3016, 0.5257, 0.5705], ["Hf", 0.9672, 0.0628, 0.9095], ["Hf", 0.4494, 0.8733, 0.723], ["Ti", 0.1627, 0.804, 0.614], ["Hf", 0.573, 0.0641, 0.0646], ["N", 0.581, 0.8073, 0.3141], ["O", 0.3394, 0.7468, 0.6394], ["O", 0.5784, 0.0842, 0.4192], ["O", 0.3265, 0.5462, 0.3377], ["Hf", 0.4756, 0.2401, 0.735], ["O", 0.1378, 0.7899, 0.7881], ["O", 0.0595, 0.2247, 0.9589], ["Ti", 0.7384, 0.2389, 0.8552], ["Ti", 0.7279, 0.9153, 0.8892], ["O", 0.6575, 0.586, 0.9219]]}, "run_times": ["r²SCAN and HSE06 on the channel's crystal in our DFT code (8 atoms): 26 s on 16 vCPUs (Intel Xeon).", "melt, quench and vibrations of the glass with PET-MAD, 6 runs (104 atoms): 1,940 to 2,462 s each on 4 vCPUs (AMD EPYC).", "r²SCAN relaxation of the glass in our DFT code, 6 runs (104 atoms): 212 to 543 s each on 16 vCPUs (AMD EPYC, Intel Xeon).", "levels of the glass in our DFT code, once with HSE06 and twice with dielectric-dependent PBE0, 6 runs (104 atoms): 396 to 839 s each on 16 vCPUs (AMD EPYC, Intel Xeon).", "melt and quench of the insulator on the channel with PET-MAD, 10 runs (217 atoms): 717 to 1,630 s each on 16 vCPUs (AMD EPYC, Intel Xeon).", "r²SCAN relaxation of the stack in our DFT code, 10 runs (217 atoms): 202 to 380 s each on 16 vCPUs (Intel Xeon)."]}